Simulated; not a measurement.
{"formula": "CsCoRuCl6", "space_group": "C2", "property": "refractive index and optical absorption", "method": {"name": "r²SCAN+U+rVV10 by independent particles, moved to HSE06's gap, without excitons, local fields, phonons or spin–orbit coupling", "program": "dft", "known_error": "We have no test on magnets, and in our tests on 54 other crystals with direct gaps over 1.2 eV, it missed the refractive index measured below the gap by 3% on average."}, "notes": ["The onsets share the error of HSE06's gap. In our tests on 44 magnetic insulators of 3d metals, HSE06 missed the measured gap, mostly an edge of absorption, by 0.7 eV on average, and was usually too wide.", "The remaining notes are on the crystal's structure and ground state.", "The crystal's structure is within 0.1 Å of space group P312.", "r²SCAN+U+rVV10 can choose the wrong magnetic order, or give one to a crystal that really has none.", "With a U, an order of the d orbitals can distort a crystal far more than it really does."], "caution": "Some of these results are doubtful; see the notes after them.", "structure": {"cell": {"a": 6.208, "b": 10.734, "c": 7.843, "beta": 90.43}, "sites": [["Cs", "2a", 0, 0, 0], ["Co", "2b", 0, 0.6695, 0.5], ["Ru", "2b", 0, 0.3339, 0.5], ["Cl", "4c", 0.1301, 0.4979, 0.6767], ["Cl", "4c", 0.1732, 0.1872, 0.6748], ["Cl", "4c", 0.1865, 0.8233, 0.6732]], "relaxed_in": "r²SCAN+U+rVV10 (U = 2.3 eV on Co)", "starting_structure": "a calculated one from the Alexandria database"}, "values": {"refractive_index_at_long_wavelengths": 1.81, "electronic_permittivity": 3.29, "refractive_index_at_589_nm": 1.9, "refractive_index_at_589_nm_by_polarisation": {"at 13° from c": 1.83, "at 13° from a": 1.91, "along b": 1.95}, "birefringence_at_long_wavelengths": 0.067, "birefringence_at_589_nm": 0.119, "abbe_number": null, "onset_of_direct_absorption_at_1_per_μm_eV": 2.24, "onset_above_band_gap_eV": 0.13, "onset_of_direct_absorption_at_10_per_μm_eV": 3.7, "direct_absorption_at_589_nm_per_μm": 0, "efficiency_of_an_ideal_solar_cell_0.5_μm_thick_by_direct_absorption_percent": 9.3}, "ground_state": {"method": "r²SCAN+U+rVV10", "program": "dft", "energy_above_hull_meV_per_atom": 57, "magnetic_order": "antiferromagnetic", "kind_of_order_is_decided_in_this_method": false}, "notes_on_the_results": {"notes": ["Every transition is moved up by 1.47 eV, which makes the least direct gap 2.11 eV, as in HSE06. That is also its band gap.", "The transition across r²SCAN+U+rVV10's least direct gap is forbidden or nearly so: its Kane energy 2|p|²/m is under 0.01 eV. No transition at that point up to 3.0 eV higher has a mean Kane energy of 1 eV.", "Some polarisation reaches 1 per μm at 2.23 eV, but from 2.75 to 3.26 eV none does, and only at 3.73 eV do they all. The first polarisation lies nearly perpendicular to the bc plane and the last at 26° from c, 71° apart. In between, the strongest absorption falls back to 0.00 per μm, at 2.90 eV.", "Up to 9 eV, the mean ε₂, smoothed by 0.1 eV, has peaks of 0.43 at 2.6 eV, 0.75 at 3.7 eV, 1.0 at 4.7 eV and 4.0 at 6.4 eV.", "The mean index rises by 0.0994 from 656 to 486 nm, for an Abbe number of 9.1, which doesn't count, since the crystal absorbs at or near those wavelengths.", "Sunlight (AM1.5G) offers 12.3 mA/cm² above the band gap of 2.11 eV, of which a film 500 nm thick on a mirror, with no reflection at its front, absorbs 5.7. With only the radiative loss of a perfect absorber with that gap, a film's efficiency would be 9.3%. That is as uncertain as the absorption near the edge.", "The shift exceeds the gap that it corrects, so the strength of the absorption near the edge is uncertain. Where that absorption is strong, the index is uncertain too, even at long wavelengths. In a magnet one shift for all transitions is crude, and those within an ion's own shell, which colour many such crystals, are missing.", "A weaker band lies below the main absorption, and the onset at 1 per μm may be either's.", "The remaining notes are on the crystal's structure and ground state.", "The crystal's relaxation began in space group P312 with 9 atoms in the primitive cell, and didn't keep that symmetry.", "The magnetic order is undecided, since the lowest states are too close to rank with confidence.", "The gap depends on the order: in r²SCAN+U+rVV10 and on the same k-points, another state, with a net moment of 2.0 μB per formula unit, has a gap that is 0.12 eV narrower.", "The crystal has moments on Ru, which has no U, and in our tests on such compounds the gap in r²SCAN+U+rVV10 was typically a third of HSE06's.", "The ground state leaves out spin–orbit coupling, which is strong on Ru, and can change or remove the moments, and with them the order and any gap."]}, "run_times": {"this_property": ["HSE06 single point with band energies (18 atoms, 18 k-points, bands at 4 k-points, spin-polarised): 2.8 min on 16 vCPUs (Intel Xeon).", "r²SCAN+U+rVV10 single point with independent-particle optics (18 atoms, 72 k-points, 36-point k-mesh for the optics, 196 bands, k·p interpolation between the k-points, spin-polarised): 2.7 min on 16 vCPUs (Intel Xeon).", "r²SCAN+U+rVV10 single point with independent-particle optics (18 atoms, 72 k-points, 1 k-point for the optics, 49 empty bands, spin-polarised): 2.3 min on 16 vCPUs (Intel Xeon).", "Together these used 2.1 vCPU-hours."]}}